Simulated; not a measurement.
{"formula": "MgHf4InC2", "space_group": "P-6m2", "property": "plasma frequency and Fermi velocity", "method": {"name": "r²SCAN", "program": "The DFT code and BoltzTraP2 26.3.1", "known_error": "In our tests on 28 metals, its plasma frequencies missed the measured ones by 13% in the median and were mostly too high, most of all in the magnets Fe and FeSn, at 1.7 and 2.6 times the measured."}, "notes": ["BoltzTraP2 interpolated the bands from 735 irreducible k-points. The sums over the Fermi surface are at 300 K, without spin–orbit coupling. The plasma frequency is Drude's, unscreened. All electrons are taken to have one mean free path λ, which isn't calculated. Correlations that make electrons heavier are left out."], "values": {"plasma_frequency_eV": 4.09, "rms_fermi_velocity_1e5_m_per_s": 5.74, "resistivity_times_mean_free_path_1e-16_ohm_m2": 18.1, "lowest_plasma_frequency_eV": 1.59, "highest_plasma_frequency_eV": 4.88, "resistivity_times_mean_free_path_along_best_axis_1e-16_ohm_m2": 13.2, "resistivity_times_mean_free_path_along_worst_axis_1e-16_ohm_m2": 70.6}, "structure": {"cell": {"a": 3.297, "c": 15.231}, "sites": [["Mg", "1a", 0, 0, 0], ["Hf", "2g", 0, 0, 0.3366], ["Hf", "2h", "1/3", "2/3", 0.1755], ["In", "1d", "1/3", "2/3", 0.5], ["C", "2i", "2/3", "1/3", 0.2567]], "relaxed_in": "r²SCAN", "starting_structure": "a calculated one from the Open Quantum Materials Database"}, "ground_state": {"method": "r²SCAN", "program": "dft", "energy_above_hull_meV_per_atom": 26, "magnetic_order": "none"}, "notes_on_the_results": {"notes": ["The plasma frequency is 4.88 eV in the ab plane and 1.59 along c, with a root mean square of 4.09. On their own k-mesh, these sums have 0.35 states per eV and atom at the Fermi level.", "The resistivity times λ is 13.2 × 10⁻¹⁶ Ω m² in the ab plane and 70.6 along c, with a harmonic mean of 18.1."]}, "run_times": {"this_property": ["r²SCAN single point with band energies, 2 runs (8 atoms, 432 k-points): 23 s (bands at 48 k-points) and 28 s (bands at 132 k-points) on 4 vCPUs (AMD EPYC).", "r²SCAN single point with band energies, 5 runs (8 atoms, 432 k-points): from 12 s (bands at 320 k-points) to 23 s (bands at 735 k-points) on 16 vCPUs (AMD EPYC), summing to 95 s.", "BoltzTraP2, band interpolation and Boltzmann transport, 4 runs (8 atoms, 5 bands): from 5 s (48 irreducible k-points) to 9 s (735 irreducible k-points) on 4 vCPUs (Intel Xeon), summing to 25 s.", "Together these used 30 vCPU-minutes."]}}